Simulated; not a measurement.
{"formula": "MgMn6SiO12", "space_group": "I4_1/acd", "property": "orbital make-up of the electronic states", "method": {"name": "r²SCAN+U (U = 1.7 eV on Mn), with Löwdin's projections of the states", "program": "our DFT code", "known_error": "In our tests on eleven compounds of Cr to Ni, VASP's U, which acts on other orbitals than our DFT code's, gave the d states 1 to 9 points more of the valence edge, in one made the lowest empty state another band's, and moved the d states' centre up by up to 0.4 eV and the anion's p down by up to 0.6 in the five where those were compared, while another choice of orbitals often changes a share by 10 to 60% of itself."}, "notes": ["Our DFT code projects the states on free atoms' orbitals, made orthogonal by Löwdin's method, and our own script averages over energy, so counts and shares are approximate.", "A shell's centre is the mean energy of the middle 80% of its filled states, over all its element's atoms, and its marks are the means around their 10% and 90% points. Its count includes its share of the bonds, so a formally empty shell has one too.", "What a shell has below the lowest energy that is counted, as in the 2s bands of N, O and F, is left out, so its count can be short.", "Energies are from the valence-band top, and states are counted down to −12 eV. A shell may have gaps between its marks, so its centre is a mean and needn't be a level. Weight in a distant band can pull a mark far out, and the centre too.", "The U lowers the filled states of the shell that it acts on and raises the empty ones, so these figures depend on its size.", "The shares of the highest filled and the lowest empty state are means over any states that are degenerate with them. Those within 0.3 eV can differ, since a flatter band nearby can outweigh that state.", "The rest of the states lies in shells that aren't named, such as most elements' outer s, or in no orbital, as between the atoms. Most metals' empty p shells aren't projected on, so their neighbours' counts and shares take in part of that weight.", "The remaining notes are on the crystal's structure and ground state.", "In our tests on oxides, the gap in r²SCAN with a U missed measured ones by 0.5 eV on average, and was about as often too wide as too narrow.", "r²SCAN+U can choose the wrong magnetic order, or give one to a crystal that really has none."], "caution": "The crystal's structure or ground state is in some doubt; see the notes after the results.", "structure": {"origin_choice": 2, "cell": {"a": 9.42, "c": 18.68}, "sites": [["Mg", "8b", 0, 0.25, 0.125], ["Mn", "16c", 0, 0, 0], ["Mn", "16e", 0.0353, 0, 0.25], ["Mn", "16f", 0.2301, 0.4801, 0.125], ["Si", "8a", 0, 0.25, 0.375], ["O", "32g", 0.0803, 0.1352, 0.9249], ["O", "32g", 0.1031, 0.1058, 0.6954], ["O", "32g", 0.1447, 0.0726, 0.0574]], "relaxed_in": "r²SCAN+U (U = 1.7 eV on Mn)", "starting_structure": "a guess, made by putting other elements into another crystal's structure, and relaxing or resizing it with learned potentials"}, "values": {"filled_shells": {"Mn 3d": {"electrons_per_atom": 4.9, "centre_eV": -3.99, "lower_mark_eV": -6.3, "upper_mark_eV": -1.5}, "Si 3p": {"electrons_per_atom": 0.9, "centre_eV": -6.08, "lower_mark_eV": -7.3, "upper_mark_eV": -3.3}, "O 2p": {"electrons_per_atom": 5.1, "centre_eV": -4.0, "lower_mark_eV": -6.5, "upper_mark_eV": -1.6}}, "shares_within_0.3_eV_of_the_valence_band_top_percent": {"O 2p": 57, "Mn 3d": 40, "the rest": 3}, "shares_within_0.3_eV_of_the_conduction_band_bottom_percent": {"Mn 3d": 56, "O 2p": 35, "the rest": 9}, "shares_of_the_highest_filled_state_percent": {"O 2p": 60, "Mn 3d": 37, "the rest": 3}, "shares_of_the_lowest_empty_state_percent": {"Mn 3d": 57, "O 2p": 32, "the rest": 11}, "other_spins_edge_below_the_valence_band_top_eV": 1.5, "other_spins_edge_above_the_conduction_band_bottom_eV": 1.78, "top_and_bottom_have_opposite_spins": false}, "ground_state": {"method": "r²SCAN+U", "program": "our DFT code", "energy_above_hull_meV_per_atom": 0, "magnetic_order": "ferromagnetic"}, "notes_on_the_results": {"notes": ["The remaining notes are on the crystal's structure and ground state.", "The gap depends on the magnetic order: on the k-points of the final runs in r²SCAN+U, an order with opposed spins at +18.6 meV per Mn has a gap about 0.4 eV wider than the given order's.", "The electrons with a U may settle in several states, and this is the lowest that a search found in this cell."]}, "run_times": {"this_property": ["Our DFT code, r²SCAN+U single point with density of states (80 atoms, 4×4×4 k-mesh, 7×7×7 k-mesh for the density of states, spin-polarised): 12 min on 16 vCPUs (Intel Xeon)."]}}